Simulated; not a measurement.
{"formula": "BaSrZn2O2Te2", "space_group": "P3m1", "property": "effective masses", "method": {"name": "r²SCAN without spin–orbit coupling or phonons, as the bare bands' conductivity masses, averaged over each edge's carriers at 300 K", "program": "The DFT code and BoltzTraP2 26.3.1", "known_error": "In our tests against HSE06 with spin–orbit coupling, r²SCAN's mean masses were 8% off for the electrons of 12 semiconductors and 13% off for the holes of nine, which were mostly too light."}, "notes": ["A carrier's mass is the harmonic mean over directions.", "The distance to the next band is the least at one k-point, among the states within 0.1 eV of the edge.", "Spin–orbit coupling on its heavy atoms can change the masses markedly.", "The remaining notes are on the crystal's structure and ground state.", "The gap in r²SCAN is typically 20 to 30% too narrow, by our tests.", "With spin–orbit coupling a gap in r²SCAN is usually too narrow, so it needn't be nearer the real one than the gap without."], "values": {"electron_mass_mₑ": 0.22, "electron_masses_by_direction_mₑ": {"in the ab plane": 0.19, "along c": 0.36}, "electron_density_of_states_mass_mₑ": 0.23, "effective_density_of_conduction_states_at_300_K_per_cm3": 2.7e+18, "conduction_bottom_at": "Γ", "distance_to_the_next_conduction_band_eV": 0.22, "hole_mass_mₑ": 0.75, "hole_masses_by_direction_mₑ": {"in the ab plane": 0.52, "along c": 5.2}, "hole_density_of_states_mass_mₑ": 1.6, "effective_density_of_valence_states_at_300_K_per_cm3": 5e+19, "valence_top_at": "Γ", "distance_to_the_next_valence_band_eV": 0.0}, "structure": {"cell": {"a": 4.253, "c": 12.599}, "sites": [["Ba", "1a", 0, 0, 0], ["Sr", "1b", "1/3", "2/3", 0.5003], ["Zn", "1c", "2/3", "1/3", 0.3066], ["Zn", "1c", "2/3", "1/3", 0.7916], ["O", "1c", "2/3", "1/3", 0.4566], ["O", "1c", "2/3", "1/3", 0.942], ["Te", "1a", 0, 0, 0.7074], ["Te", "1b", "1/3", "2/3", 0.222]], "relaxed_in": "r²SCAN", "starting_structure": "a calculated one from the Open Quantum Materials Database"}, "ground_state": {"method": "r²SCAN", "program": "dft", "energy_above_hull_meV_per_atom": 29, "magnetic_order": "none"}, "notes_on_the_results": {"notes": ["Two bands meet at the valence top."]}, "run_times": {"this_property": ["r²SCAN single point with band energies, 4 runs (8 atoms, 54 k-points): from 20 s (bands at 50 k-points) to 35 s (bands at 128 k-points) on 4 vCPUs (AMD EPYC), summing to 1.9 min.", "r²SCAN single point with band energies, 2 runs (8 atoms, 54 k-points, bands at 320 k-points): 12 to 13 s each on 16 vCPUs (AMD EPYC).", "BoltzTraP2, band interpolation and Boltzmann transport (8 atoms, 6 bands, 344 irreducible k-points): 35 s on 4 vCPUs (AMD EPYC).", "Together these used 17 vCPU-minutes."]}}